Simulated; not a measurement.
{"formula": "V3C2", "space_group": "R-3c", "property": "electron–phonon coupling and superconductivity", "method": {"name": "Harmonic phonons and their coupling to the electrons by linear response in r²SCAN, without spin–orbit coupling, and then the isotropic Eliashberg equations, with an assumed μ* of 0.13, the conventional value (arXiv:cond-mat/9604124), which we take at the phonons' root mean square energy", "program": "dft", "known_error": "In our tests on 39 superconductors it gave 0.3 to 5.5 times the measured transition temperature, and typically 1.3 times, on 20 its λ was typically 1.5 times the value inferred from experiment, and a few metals that hardly superconduct, or don't, got transitions of up to 12 K."}, "notes": ["The mesh of phonons stands for a supercell 13 Å wide. The electrons' smearing of 0.4 eV, with which the phonons were calculated, can hide a weak charge-density wave. For the sums over the Fermi surface, the phonons and their coupling were interpolated onto a much denser mesh.", "Spin fluctuations are left out, and if they are strong here they would lower the transition, or remove it.", "In our test, V and two compounds of Ni got three to five times their measured transitions, and other crystals that are rich in V, Cr or Ni may too.", "Our own script gets the gap at 0 K, which is Δ and not 2Δ, from the isotropic transition by Mitrović's fit, the coherence length from that gap, and the penetration depth from λ and the plasma energy, as means over directions for a crystal without defects."], "caution": "Some of these results are doubtful; see the notes after them.", "values": {"electron_phonon_coupling_lambda": 0.72, "lambda_by_the_element_that_moves": {"V": 0.58, "C": 0.14}, "three_lowest_branches_share_of_lambda_percent": 29, "most_strongly_coupled_share_of_the_zone_that_gives_half_of_lambda_percent": 42, "superconducting_temperature_K": 9.1, "superconducting_temperature_at_other_mu_star_K": {"0.10": 12, "0.16": 6.5}, "superconducting_temperature_anisotropic_K": 10, "superconducting_temperature_by_mcmillans_formula_K": 10, "superconducting_temperature_by_allen_and_dynes_formula_K": 10, "superconducting_gap_meV": 1.4, "gap_spread_percent": 43, "london_penetration_depth_nm": 70, "coherence_length_nm": 23, "sommerfeld_coefficient_with_phonon_enhancement_mJ_per_K2_per_mol_of_formula_units": 15, "states_of_both_spins_at_fermi_level_per_eV_per_atom": 0.73, "plasma_energy_eV": 3.7, "root_mean_square_fermi_speed_1e6_m_per_s": 0.27, "coupling_weighted_logarithmic_mean_phonon_energy_meV": 30, "coupling_weighted_root_mean_square_phonon_energy_meV": 40, "lambda_times_mean_square_phonon_energy_meV2": 1200, "phonon_energy_below_which_half_of_lambda_lies_meV": 27, "highest_phonon_energy_meV": 89}, "structure": {"cell": {"a": 5.06, "c": 13.755}, "sites": [["V", "18e", 0.321, 0, 0.25], ["C", "12c", 0, 0, 0.157]], "relaxed_in": "r²SCAN", "starting_structure": "a calculated one from the Alexandria database"}, "ground_state": {"method": "r²SCAN", "program": "dft", "energy_above_hull_meV_per_atom": 53, "magnetic_order": "none"}, "notes_on_the_results": {"notes": ["The anisotropic transition temperature is from equations that let the gap vary over the Fermi surface, and follow the density of states away from the Fermi level. At a quarter of that temperature, the middle 90% of the states at the Fermi level have gaps of 1.23 to 1.91 meV, a spread of 43% of their mean.", "With an eighth of the points on the mesh for the Fermi surface, λ comes out within 1%, and the transition within 0.1 K. The full mesh's density of states is within 3% of the converged one. The phonons' own mesh wasn't refined. At q = (0, 0, 1.5) and q = (0.5, 0, 0.5) in the reciprocal axes of the cell that is given, where a distortion would double the primitive cell, the phonons are merely interpolated, so an instability there could be missed.", "The remaining notes are on the crystal's structure and ground state.", "Another structure of this formula, one built by analogy with a form of Cr₃C₂, in space group Cmcm, lies 26 meV per atom below the crystal."]}, "run_times": {"this_property": ["r²SCAN single point, 2 runs (10 atoms): 8 s (108 k-points) and 23 s (1,024 k-points) on 4 vCPUs (Intel Xeon).", "r²SCAN relaxation (10 atoms, 432 k-points, 4 steps): 6 s on 16 vCPUs (AMD EPYC).", "r²SCAN DFPT electron–phonon coupling with its ground state, Boltzmann resistivity and Eliashberg equations (10 atoms, 432 k-points, 16-point q-mesh, 8,192-point fine k- and q-mesh): 33 min on 60 vCPUs (Intel Xeon).", "Together these used 33 vCPU-hours."]}}